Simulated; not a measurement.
{"formula": "CrRhIr6", "space_group": "P4/mmm", "property": "relaxed structure and formation energy", "method": {"name": "r²SCAN", "program": "dft", "known_error": "On magnetic metals in our tests, it missed measured formation enthalpies by 0.08 eV per atom and volumes by 2% on average. Its competing phases and elements may have used any of our builds. Put on one zero, their energies agreed within 0.13 meV per atom in nine of ten, but about one magnetic run in fifty ended in another state."}, "notes": ["A learned potential took the relaxation's first steps, and DFT finished it. No distortion of lower symmetry was looked for, except any that an order of spins or orbitals brings, so the crystal may be unstable against one.", "The values with spin–orbit coupling rest on a further run, with no atom moved and the spins started along c. All the others leave it out.", "The hull is built from a list of measured and predicted phases of these elements, in the same method. Most of those were relaxed by a learned potential and then loosely by DFT, which in a few left the potential's cell as it was.", "In our tests the cohesive energies of 22 transition metals missed by 0.4 eV per atom on average, and a compound carries its elements' errors in proportion.", "The states at the Fermi level are averaged over about 0.1 eV.", "A label such as Ir1 counts that element's sites, in the structure's order.", "The formation energy is relative to antiferromagnetic bcc Cr, fcc Rh and fcc Ir.", "Our list of phases has no other structure of this formula, so none was compared.", "r²SCAN puts the magnetic metals Cr, Fe and Co too low in energy beside many of their compounds, so one that has been made can seem unstable, most of all where that element is among its competing phases. In our tests, the formation energies of CoSb, Co₂P, Zr₂Co, HfCo₂, FeGe, FeSi and Cr₃Si lay about 0.1 to 0.2 eV per atom above measured ones, but those of Pt's alloys with Cr or Fe (CrPt₃, FePt, FePt₃ and Fe₃Pt) lay about as far below.", "r²SCAN can give a metal moments that are too large, or that the real one lacks, and can choose the wrong order."], "structure": {"cell": {"a": 3.819, "c": 7.647}, "sites": [["Cr", "1a", 0, 0, 0], ["Rh", "1b", 0, 0, 0.5], ["Ir", "1c", 0.5, 0.5, 0], ["Ir", "1d", 0.5, 0.5, 0.5], ["Ir", "4i", 0, 0.5, 0.2473]], "relaxed_in": "r²SCAN", "before_relaxation": {"source": "a calculated one from the Alexandria database", "space_group": "P4/mmm", "cell": {"a": 3.843, "c": 7.688}, "sites": [["Cr", "1a", 0, 0, 0], ["Rh", "1b", 0, 0, 0.5], ["Ir", "1c", 0.5, 0.5, 0], ["Ir", "1d", 0.5, 0.5, 0.5], ["Ir", "4i", 0, 0.5, 0.2451]]}}, "values": {"formation_energy_eV_per_atom": -0.121, "energy_above_hull_meV_per_atom": 18, "cohesive_energy_eV_per_atom": 6.58, "band_gap_eV": 0.0, "states_at_fermi_level_per_eV_per_atom": 0.8, "unenhanced_sommerfeld_coefficient_mJ_per_K2_per_mol_of_atoms": 1.89, "density_g_per_cm3": 19.48, "volume_Å3_per_atom": 13.94, "magnetic_order": "antiferromagnetic", "kind_of_order_is_decided_in_this_method": true, "net_moment_μB_per_formula_unit": 0.0, "formation_energy_with_spin_orbit_eV_per_atom": -0.129, "band_gap_with_spin_orbit_eV": 0.0, "states_at_fermi_level_with_spin_orbit_per_eV_per_atom": 0.78, "dimensions_of_bonding": 3, "is_polar": false, "nearest_neighbours_Å": {"Cr–Ir": 2.69, "Ir–Ir": 2.69, "Rh–Ir": 2.7}, "neighbours": {"Cr": "12 Ir (8 at 2.69 and 4 at 2.70 Å) [cuboctahedron]", "Rh": "12 Ir (4 at 2.70 and 8 at 2.72 Å) [cuboctahedron]", "Ir1": "8 Ir at 2.69 Å and 4 Cr at 2.70 Å [cuboctahedron]", "Ir2": "4 Rh at 2.70 Å and 8 Ir at 2.72 Å [cuboctahedron]", "Ir3": "2 Cr at 2.69 Å, 8 Ir (2 at 2.69, 4 at 2.70 and 2 at 2.72 Å) and 2 Rh at 2.72 Å [cuboctahedron]"}, "shortest_distances_of_other_pairs_Å": {"Cr–Cr": 3.82, "Rh–Rh": 3.82, "Cr–Rh": 3.82}, "lowest_mixture_of_other_formulas": [{"formula": "CrIr7", "space_group": "Fm-3m", "share_of_atoms": 0.438, "formation_energy_eV_per_atom": -0.14, "structure_is_from": "Alexandria"}, {"formula": "CrIr3", "space_group": "Pm-3m", "share_of_atoms": 0.281, "formation_energy_eV_per_atom": -0.249, "structure_is_from": "the Materials Project"}, {"formula": "Rh4Ir5", "space_group": "I4/mmm", "share_of_atoms": 0.281, "formation_energy_eV_per_atom": -0.028, "structure_is_from": "OQMD"}], "energy_above_that_mixture_meV_per_atom": 18}, "run_times": {"relaxation_and_ground_state": ["The learned potential PET-OMat, first guess at the structure, which DFT may not use (8 atoms): 9 s on 4 vCPUs (AMD EPYC).", "r²SCAN single point, 9 runs: from 10 s (8 atoms, 384 k-points, light settings) to 36 s (16 atoms, 192 k-points, spin-polarised, light settings) on 4 vCPUs (AMD EPYC), summing to 3.6 min.", "r²SCAN single point, 3 runs (16 atoms, spin-polarised): from 14 s (192 k-points, light settings) to 22 s (392 k-points) on 16 vCPUs (AMD EPYC), summing to 50 s.", "r²SCAN relaxation, 4 runs (spin-polarised): from 12 s (8 atoms, 384 k-points, 5 steps) to 34 s (16 atoms, 392 k-points, 4 steps) on 16 vCPUs (AMD EPYC), summing to 84 s.", "r²SCAN single point with band energies (16 atoms, 392 k-points, bands at 111 k-points, spin-polarised): 43 s on 16 vCPUs (AMD EPYC).", "r²SCAN single point with density of states (16 atoms, 98 k-points, 784-point k-mesh for the density of states, spin-polarised): 22 s on 16 vCPUs (AMD EPYC).", "r²SCAN+SOC single point with density of states (16 atoms, 98 k-points, 784-point k-mesh for the density of states): 80 s on 16 vCPUs (AMD EPYC).", "Together these used 89 vCPU-minutes."]}}